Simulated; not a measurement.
{"formula": "K2HoPuO6", "space_group": "Fm-3m", "property": "effective masses", "method": {"name": "r²SCAN without spin–orbit coupling or phonons, as the bare bands' conductivity masses, averaged over each edge's carriers at 300 K", "program": "Our DFT code and BoltzTraP2 26.3.1"}, "notes": ["The distance to the next band is the least at one k-point, among the states within 0.1 eV of the edge.", "The masses are averaged over magnetic domains.", "Real 4f levels, which are left out, can lie within the gap, and then take the place of a band edge.", "The moments are held in their order, which a real crystal may have lost at 300 K. Another order, even of nearly the same energy, can halve or double a heavy mass.", "In reality an actinide's 5f bands are much changed by spin–orbit coupling and by correlation, which are left out, so the figures for any edge that is made of them are only a rough guide.", "The remaining notes are on the crystal's structure and ground state.", "Ho is calculated as trivalent, with its 4f electrons held in the core, so their moment and levels are left out. Its PAW file is pslibrary's, regenerated with an added f projector that was set by agreement with VASP.", "A partly filled 5f shell has several states in r²SCAN, and a calculation can end in one that is up to 0.1 eV per atom above the lowest, with another gap and another ranking of the magnetic orders.", "r²SCAN puts the filled 5f levels of plutonium too high and the empty ones too low, so the real gap may be much wider than r²SCAN's, as it was by 1.5 to 2 eV in our tests of three dioxides.", "With spin–orbit coupling a gap in r²SCAN is usually too narrow, so it needn't be nearer the real one than the gap without.", "The ground state's values with spin–orbit coupling are our DFT code's without it, plus the changes that VASP finds in r²SCAN, since our DFT code can't add it with our PAW files that hold 4f electrons in the core.", "r²SCAN can choose the wrong magnetic order, or give one to a crystal that really has none."], "caution": "Some of these results are doubtful; see the notes after them.", "structure": {"cell": {"a": 8.457}, "sites": [["K", "8c", 0.25, 0.25, 0.25], ["Ho", "4a", 0, 0, 0], ["Pu", "4b", 0.5, 0.5, 0.5], ["O", "24e", 0.2634, 0, 0]], "relaxed_in": "r²SCAN", "starting_structure": "a calculated one from the Alexandria database"}, "values": {"electron_mass_mₑ": 12, "electron_density_of_states_mass_mₑ": 20, "effective_density_of_conduction_states_at_300_K_per_cm3": 2.3e+21, "distance_to_the_next_conduction_band_of_its_spin_eV": 0.0, "hole_mass_mₑ": 5.3, "hole_density_of_states_mass_mₑ": 27, "effective_density_of_valence_states_at_300_K_per_cm3": 3.6e+21, "distance_to_the_next_valence_band_of_its_spin_eV": 0.0}, "ground_state": {"method": "r²SCAN", "program": "our DFT code", "energy_above_hull_meV_per_atom": 0, "magnetic_order_without_4f_moments": "antiferromagnetic"}, "notes_on_the_results": {"notes": ["Two bands of one spin meet at the conduction bottom, to within 5 meV.", "The magnetic cell is twice as large as the crystal's primitive cell. That folds the bands, so the next band can be the same one, brought from another wavevector.", "The remaining notes are on the crystal's structure and ground state.", "The ground state's moments on plutonium are the spins alone, without the orbital moments that spin–orbit coupling brings. The real moments on plutonium, and their order, may be quite different, or they may vanish.", "The ground state's band edges weren't searched for again with spin–orbit coupling, so its gap with that may be too wide."], "on_the_method": {"known_error": "We have no test on magnets or on bands as narrow as its electrons' and holes', whose masses depend strongly on the functional, and whose real carriers often hop as small polarons."}}, "run_times": {"this_property": ["Our DFT code, r²SCAN single point with band energies, 7 runs (20 atoms, 256 k-points, spin-polarised): from 16 s (bands at 1 k-point) to 92 s (bands at 261 k-points) on 16 vCPUs, summing to 5.2 min.", "BoltzTraP2, band interpolation and Boltzmann transport (20 atoms, 38 bands, 443 irreducible k-points): 33 s on 4 vCPUs (Intel Xeon).", "Together these used 86 vCPU-minutes."]}}